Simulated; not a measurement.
{"formula": "Cu2GaAl", "space_group": "Pmmn", "property": "optical response and colour of a metal", "method": {"name": "r²SCAN", "program": "dft", "known_error": "In our tests on 21 metals, its reflectance near 633 nm missed the measured one by 4 percentage points in the median, but by 19 to 28 in copper, TiN and AuAl₂, and in an earlier test by 38 in VN."}, "notes": ["The spectrum is that of independent particles, without local fields or spin–orbit coupling. The free electrons' damping isn't calculated, but taken as 0.1 eV. The transitions between bands are smeared by 0.1 eV, and their lifetimes, which would smooth peaks and dips, are left out.", "A reflectance is a flat surface's at normal incidence, and the colour is that of its mirror reflection in daylight. They and ε are means over polarisations. The film is free-standing and has that mean ε, and the sunlight is AM1.5G. The sphere is far smaller than the wavelength, and a value for a range is a mean over photon energy.", "r²SCAN puts the filled d bands of Cu too high, so any transitions from them begin too low, in a true metal by some tenths of an eV.", "The lowest plasmon is taken as the first energy at which ε₁ rises through zero with an ε₂ under 2, or under 5 if that zero is sharp. The strongest peak of energy loss can lie far higher. Over 8 eV ε₁ often grazes zero, so the plasmon can be many eV wide, and another zero could have counted. Its energy hasn't been tested against measurement."], "values": {"unscreened_plasma_energy_of_free_electrons_eV": 5.81, "least_unscreened_plasma_energy_over_polarisations_eV": 5.16, "polarisation_of_plasmon_and_onset": "along a", "lowest_plasmon_eV": 15.97, "interband_onset_eV": null, "reflectance_percent": {"450 nm": 74, "550 nm": 72, "633 nm": 69, "650 nm": 69}, "permittivity_at_633_nm": {"ε1": -7.6, "ε2": 45}, "interband_ε2": {"0.5 eV": 79, "0.75 eV": 60, "1 eV": 43, "1.25 eV": 33, "1.5 eV": 36, "2 eV": 43, "3 eV": 16, "5 eV": 7.0}, "plasmonic_quality_−ε1/ε2_at_633_nm": 0.17, "colour_CIELAB": {"L*": 88, "a*": -1, "b*": -2, "C*": 2}, "sunlight_absorbed_by_an_opaque_piece_percent": 29, "daylight_through_a_10_nm_film_percent": 9, "width_of_hyperbolic_range_eV": 0.0, "absorption_of_a_small_sphere_in_water_um2_per_um3": {"400 to 700 nm": 7.2, "700 to 1350 nm": 3.1}, "mean_interband_ε2_from_800_to_2500_nm": 48}, "structure": {"origin_choice": 2, "cell": {"a": 4.378, "b": 5.309, "c": 4.506}, "sites": [["Cu", "4e", 0.25, 0.501, 0.1725], ["Ga", "2a", 0.25, 0.25, 0.6861], ["Al", "2b", 0.25, 0.75, 0.6802]], "relaxed_in": "r²SCAN", "starting_structure": "a calculated one from the Open Quantum Materials Database"}, "ground_state": {"method": "r²SCAN", "program": "dft", "energy_above_hull_meV_per_atom": 70, "magnetic_order": "none"}, "notes_on_the_results": {"notes": ["The free electrons' plasma energy is 5.81 eV (6.8 along a, 5.2 along b and 5.3 along c). The plasmon is given for light polarised along a, where the crystal conducts best. With the transitions between bands, the lowest plasmon lies at 15.97 eV, where that polarisation's ε₁ rises through zero and ε₂, with the free electrons' part, is 0.62.", "Up to 8 eV, the mean ε₂ of the transitions between bands has local peaks of 46 at 1.8 eV and 7.2 at 5.2 eV. For light polarised along a, the ε₂ of the transitions between bands is already over 1 at 0.3 eV, the lowest energy that is looked at, so no onset is given. A clear window, in which it stays under 1 just above the plasmon, is looked for only where the plasmon lies under 5 eV.", "At 633 nm, depending on the polarisation, it reflects 72% along a, 67% along b and 69% along c, a contrast of 5 points.", "The absorption of a small sphere of it in water has no strong, clear peak between 0.5 and 5 eV, but rises to 77 μm² per μm³ by 5 eV. The sphere's plasmon needs ε₁ near −3.5 and a small ε₂.", "From 1.06 eV to 1.94 eV, ε₁ is negative for one polarisation and positive for another. But to count as hyperbolic it has to be larger in size than ε₂ in both, and no such range is 0.05 eV wide. Within that stretch it comes nearest at 1.44 eV, where ε is −26 + 34i along a, 19 + 34i along b and 17 + 36i along c."]}, "run_times": {"this_property": ["r²SCAN single point with independent-particle optics (8 atoms, 560 k-points, 280-point k-mesh for the optics, 90 bands, k·p interpolation between the k-points): 85 s on 4 vCPUs (AMD EPYC)."]}}